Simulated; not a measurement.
{"formula": "Ba2RhGa", "space_group": "R3m", "property": "optical response and colour of a metal", "method": {"name": "r²SCAN+rVV10", "program": "dft", "known_error": "In our tests on 21 metals, its reflectance near 633 nm missed the measured one by 4 percentage points in the median, but by 19 to 28 in copper, TiN and AuAl₂, and in an earlier test by 38 in VN."}, "notes": ["The spectrum is that of independent particles, without local fields or spin–orbit coupling. The free electrons' damping isn't calculated, but taken as 0.1 eV. The transitions between bands are smeared by 0.1 eV, and their lifetimes, which would smooth peaks and dips, are left out.", "A reflectance is a flat surface's at normal incidence, and the colour is that of its mirror reflection in daylight. They and ε are means over polarisations. The film is free-standing and has that mean ε, and the sunlight is AM1.5G. The sphere is far smaller than the wavelength, and a value for a range is a mean over photon energy. The dip is the lowest clear local minimum from 390 to 750 nm, and its place is only rough.", "Local fields would change ε most for light polarised perpendicular to its layers.", "The lowest plasmon is taken as the first energy at which ε₁ rises through zero with an ε₂ under 2, or under 5 if that zero is sharp. The strongest peak of energy loss can lie far higher."], "structure": {"cell": {"a": 4.382, "c": 26.342}, "sites": [["Ba", "3a", 0, 0, 0], ["Ba", "3a", 0, 0, 0.1666], ["Rh", "3a", 0, 0, 0.4162], ["Ga", "3a", 0, 0, 0.75]], "relaxed_in": "r²SCAN+rVV10", "starting_structure": "a calculated one from the Open Quantum Materials Database"}, "values": {"unscreened_plasma_energy_of_free_electrons_eV": 2.32, "least_unscreened_plasma_energy_over_polarisations_eV": 1.64, "polarisation_of_plasmon_and_onset": "across c", "lowest_plasmon_eV": 5.7, "interband_onset_eV": null, "reflectance_percent": {"450 nm": 45, "550 nm": 53, "633 nm": 45, "650 nm": 46}, "permittivity_at_633_nm": {"ε1": -0.68, "ε2": 11}, "dip_in_reflectance": {"wavelength_nm": 430, "reflectance_percent": 41}, "interband_ε2": {"0.5 eV": 53, "0.75 eV": 19, "1 eV": 22, "1.25 eV": 23, "1.5 eV": 16, "2 eV": 12, "3 eV": 8.8, "5 eV": 1.8}, "plasmonic_quality_−ε1/ε2_at_633_nm": 0.06, "colour_CIELAB": {"L*": 76, "a*": -8, "b*": 6, "C*": 10}, "sunlight_absorbed_by_an_opaque_piece_percent": 47, "daylight_through_a_10_nm_film_percent": 36, "width_of_hyperbolic_range_eV": 0.0, "absorption_of_a_small_sphere_in_water_um2_per_um3": {"400 to 700 nm": 27, "700 to 1350 nm": 8.3}, "mean_interband_ε2_from_800_to_2500_nm": 23}, "ground_state": {"method": "r²SCAN+rVV10", "program": "dft", "energy_above_hull_meV_per_atom": 22, "magnetic_order": "none"}, "notes_on_the_results": {"notes": ["The free electrons' plasma energy is 2.32 eV (2.6 across c and 1.6 along c). The plasmon is given for light polarised across c, where the crystal conducts best. That polarisation's ε₁ first rises through zero at 0.91 eV, but with an ε₂ of 24 that is too damped to count as a plasmon. The lowest zero that is sharp, or has little loss, is the plasmon at 5.70 eV. By axis, the lowest plasmons are: 5.70 eV (a zero at 0.91 eV is too damped) across c and 3.80 eV (a zero at 0.19 eV is too damped) along c.", "Up to 8 eV, the mean ε₂ of the transitions between bands has local peaks of 8.8 at 3.0 eV and 3.2 at 6.8 eV. For light polarised across c, the ε₂ of the transitions between bands is already over 1 at 0.3 eV, the lowest energy that is looked at, so no onset is given. A clear window, in which it stays under 1 just above the plasmon, is looked for only where the plasmon lies under 5 eV.", "At 633 nm, by axis, ε is −2.1 + 12i across c and 2.2 + 9.5i along c. Depending on the polarisation, it reflects 49% across c and 38% along c, a contrast of 11 points.", "Between 0.5 and 5 eV, a small sphere of it in water absorbs with its most prominent peak at 4.16 eV, where its cross-section for each volume is 134 μm² per μm³ and ε is −2.8 + 2.6i for the polarisation that absorbs most. The sphere's plasmon needs ε₁ near −3.5 and a small ε₂.", "From 4.92 eV to 5.69 eV, ε₁ is negative for one polarisation and positive for another, and that is the widest of several such stretches. But to count as hyperbolic it has to be larger in size than ε₂ in both, and no such range is 0.05 eV wide. Within that stretch it comes nearest at 5.19 eV, where ε is −0.63 + 1.6i across c and 0.75 + 2.0i along c.", "The remaining notes are on the crystal's structure and ground state.", "The crystal's relaxation began in space group Cm with 4 atoms in the primitive cell, and ended within 0.03 Å of the higher symmetry of space group R3m."]}, "run_times": {"this_property": ["r²SCAN+rVV10 single point with independent-particle optics (4 atoms, 400 k-points, 55 empty bands): 32 min on 4 vCPUs (AMD EPYC)."]}}